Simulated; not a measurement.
{"material": "Nb(110) on ZrO₂(111) (baddeleyite structure)", "family": "metal films on oxides and halides", "design": {"metal": "Nb(110)", "substrate": "ZrO2(111)"}, "interface": "Nb(110) on ZrO₂(111) (baddeleyite structure)", "metal_structure": "bcc", "model": "A clean film on a clean face, at 0 K. It is strained to a common cell with at least six of its atoms to a layer, and never to a smaller one or a multiple of that, even where the two lattices match, so it usually meets the face at many different sites. The work of adhesion is the work to part them, or twice the metal's surface energy if that is less. The contact angle follows from it by the Young–Dupré equation.", "method": "r²SCAN+rVV10 with PAW at 450 eV, in the DFT code. The learned potential PET-MAD searched for the face's reconstruction and the film's placing, and DFT relaxed the lowest that it found, with the ceramic's lower half held and the film's outer layers rigid. There is no dipole correction. Each material's crystal and surface energy, and an insulator's band edges, were calculated once beforehand, and aren't among this design's timed runs.", "check_against_measurements": {"summary": "The work of adhesion was compared with published wetting, mostly read at second hand (Harding 1970, Ogino 1973, Li 1992, Gladkikh 2015, and others). Nearly all is of liquid drops, whose works were divided by 0.78, the median ratio of the liquids' measured tensions to the calculated surface energies. On 46 pairs, changes were 0.73 J/m² off, against 0.84 for predicting none, but changes of substrate alone were no better than predicting none, and Fe, Co and Ni on silica came out about 1 J/m² too low. So the least change is supported only for a change of metal. A single contact angle, fitted to all pairs, does better, at 0.60. Pairs that reacted in the laboratory were left out, though some are allowed here, such as Ti on MgO. The angle was not scored, and the height and the barrier are unchecked. Three pairs that were found later, on Y₂O₃ and BaTiO₃, were missed by 0.4 to 0.6 J/m², and leave those figures nearly as they are. Only 16 of the listed crystals were compared, so the rest are unchecked, as are films of Sb, Bi and compounds.", "properties": {"work of adhesion": {"bar": "missed, with an error in a change of 0.73 J/m² where at most 0.45 was allowed, and 73% of signs right where 80% were needed", "least_change_taken_as_resolved": "0.8 J/m²"}}, "failed": {"a work of adhesion's change between two substrates": "an error in a change of 0.68 J/m², against a bar of 0.45 and 0.60 for predicting no change"}}, "work_of_adhesion_J_per_m2": 2.17, "work_to_part_J_per_m2": 2.17, "work_to_part_before_sides_relax_J_per_m2": 3.21, "work_to_part_by_PET_MAD_J_per_m2": 1.82, "contact_angle_degrees": 97, "metal_surface_energy_J_per_m2": 2.48, "ceramic_surface_energy_mean_of_both_faces_J_per_m2": 1.57, "first_layer_above_highest_ceramic_atom_angstrom": 1.33, "first_layer_to_nearest_ceramic_atom": {"Nb–O": {"least_angstrom": 2.03, "mean_angstrom": 2.24}, "Nb–Zr": {"least_angstrom": 2.84, "mean_angstrom": 3.16}}, "in_the_top_angstrom_of_a_cell_of_the_bare_face": "4 O and 1 Zr", "area_angstrom2": 98.8, "film_principal_strains": [0.0263, -0.0354], "angle_as_laid_between_film_shortest_in_plane_bond_and_face_shortest_repeat_degrees": 20.7, "k_mesh": [4, 2, 1], "electron_barrier_with_HSE06_edges_eV": 1.11, "ceramic_HSE06_gap_on_its_mesh_eV": 5.23, "barrier_range_over_the_middle_atoms_eV": 0.87, "barrier_definition": "The bulk's HSE06 conduction edge, lined up on the electrostatic potential at the slab's middle atoms, less the slab's r²SCAN+rVV10 Fermi level. The range is the span of those atoms' line-ups. That span is between single sites of a thin, relaxed slab, and isn't the mean's error. In 173 test designs the innermost atoms alone moved the mean by at most about 0.25 eV.", "bulk_HSE06_and_r2SCAN_edges_seconds_on_16_CPUs": 103, "crystals": ["ZrO₂ is indexed in P21/c, with a = 5.131 Å, b = 5.232 Å, c = 5.290 Å, β = 99.2°, as DFT relaxed it."], "structure_relaxed_by_PET_MAD": {"cell_angstrom": [[7.328, 0.0, 0.0], [1.041, 13.487, 0.0], [0.0, 0.0, 27.665]], "elements": ["O", "O", "O", "O", "O", "O", "O", "O", "Zr", "Zr", "Zr", "Zr", "Zr", "Zr", "Zr", "Zr", "O", "O", "O", "O", "O", "O", "O", "O", "O", "O", "O", "O", "O", "O", "O", "O", "Zr", "Zr", "Zr", "Zr", "Zr", "Zr", "Zr", "Zr", "O", "O", "O", "O", "O", "O", "O", "O", "O", "O", "O", "O", "O", "O", "O", "O", "Zr", "Zr", "Zr", "Zr", "Zr", "Zr", "Zr", "Zr", "O", "O", "O", "O", "O", "O", "O", "O", "Nb", "Nb", "Nb", "Nb", "Nb", "Nb", "Nb", "Nb", "Nb", "Nb", "Nb", "Nb", "Nb", "Nb", "Nb", "Nb", "Nb", "Nb", "Nb", "Nb", "Nb", "Nb", "Nb", "Nb", "Nb", "Nb", "Nb", "Nb", "Nb", "Nb", "Nb", "Nb", "Nb", "Nb", "Nb", "Nb", "Nb", "Nb", "Nb", "Nb", "Nb", "Nb", "Nb", "Nb", "Nb", "Nb", "Nb", "Nb", "Nb", "Nb", "Nb", "Nb"], "positions_angstrom": [[3.321, 3.567, 5.5], [7.505, 10.31, 5.5], [6.253, 2.902, 5.769], [3.109, 9.646, 5.769], [1.007, 5.459, 5.839], [5.191, 12.203, 5.839], [4.826, 6.27, 6.024], [1.682, 13.013, 6.024], [2.987, 5.273, 6.437], [7.171, 12.016, 6.437], [6.577, 4.881, 6.503], [3.433, 11.625, 6.503], [4.346, 2.312, 6.693], [1.203, 9.055, 6.693], [0.361, 1.599, 6.773], [4.546, 8.342, 6.773], [5.783, 0.697, 7.093], [2.639, 7.441, 7.093], [2.43, 1.574, 7.156], [6.615, 8.318, 7.156], [4.626, 4.116, 7.619], [1.482, 10.86, 7.619], [0.308, 3.471, 7.751], [4.493, 10.214, 7.751], [6.794, 5.826, 8.326], [3.65, 12.57, 8.326], [2.45, 5.175, 8.499], [6.634, 11.918, 8.499], [0.43, 0.945, 8.73], [4.614, 7.689, 8.73], [4.364, 1.859, 8.908], [1.22, 8.602, 8.908], [2.452, 0.882, 9.282], [6.636, 7.625, 9.282], [5.877, 0.402, 9.359], [2.733, 7.146, 9.359], [0.571, 4.445, 9.516], [4.755, 11.188, 9.516], [4.043, 3.949, 9.629], [0.858, 10.706, 9.612], [2.15, 2.979, 9.976], [6.284, 9.722, 9.981], [6.034, 4.008, 10.2], [2.839, 10.705, 10.194], [0.872, 6.452, 10.383], [5.05, 13.152, 10.375], [3.688, 5.691, 10.7], [7.946, 12.474, 10.599], [6.343, 1.441, 11.122], [3.162, 8.136, 11.168], [1.87, 0.738, 11.364], [6.016, 7.488, 11.422], [4.133, 3.096, 11.654], [0.846, 9.79, 11.666], [0.769, 4.227, 11.776], [4.791, 10.868, 11.802], [6.163, 3.184, 12.201], [2.84, 9.923, 12.191], [2.246, 2.688, 12.168], [6.275, 9.452, 12.22], [8.32, 13.518, 12.349], [4.159, 6.725, 12.396], [7.57, 6.226, 12.418], [4.364, 12.932, 12.408], [5.78, 5.238, 12.75], [2.413, 11.975, 12.728], [2.216, 6.801, 13.513], [6.383, 12.949, 12.887], [0.443, 2.052, 13.284], [4.362, 8.785, 13.43], [3.231, 1.282, 13.519], [7.049, 8.042, 13.747], [12.659, 7.678, 15.146], [10.056, 8.543, 15.049], [7.501, 9.7, 15.115], [11.988, 10.628, 15.089], [9.32, 11.746, 14.857], [6.481, 12.64, 14.87], [10.892, 13.814, 15.299], [7.946, 14.922, 15.176], [12.52, 16.002, 15.012], [9.591, 17.012, 15.064], [6.905, 18.202, 14.878], [11.53, 18.954, 15.055], [7.966, 6.654, 15.213], [5.657, 6.026, 17.48], [10.327, 7.084, 17.448], [7.645, 8.132, 17.471], [12.275, 9.171, 17.424], [9.56, 10.201, 17.442], [6.818, 11.244, 17.461], [11.393, 12.237, 17.47], [8.59, 13.292, 17.447], [13.142, 14.351, 17.408], [10.334, 15.399, 17.43], [7.556, 16.438, 17.431], [12.156, 17.445, 17.45], [9.425, 18.476, 17.49], [12.628, 7.596, 19.835], [9.89, 8.633, 19.835], [7.152, 9.67, 19.835], [11.741, 10.708, 19.835], [9.003, 11.745, 19.835], [6.264, 12.783, 19.835], [10.854, 13.82, 19.835], [8.116, 14.858, 19.835], [12.705, 15.895, 19.835], [9.967, 16.933, 19.835], [7.228, 17.97, 19.835], [11.818, 19.008, 19.835], [8.039, 6.558, 19.835], [5.744, 6.039, 22.166], [10.334, 7.077, 22.166], [7.595, 8.114, 22.166], [12.185, 9.152, 22.166], [9.446, 10.189, 22.166], [6.708, 11.227, 22.166], [11.298, 12.264, 22.166], [8.559, 13.302, 22.166], [13.149, 14.339, 22.166], [10.41, 15.376, 22.166], [7.672, 16.414, 22.166], [12.262, 17.451, 22.166], [9.523, 18.489, 22.166]]}, "structure_relaxed_by_DFT": {"cell_angstrom": [[7.328, 0.0, 0.0], [1.041, 13.487, 0.0], [0.0, 0.0, 27.665]], "elements": ["O", "O", "O", "O", "O", "O", "O", "O", "Zr", "Zr", "Zr", "Zr", "Zr", "Zr", "Zr", "Zr", "O", "O", "O", "O", "O", "O", "O", "O", "O", "O", "O", "O", "O", "O", "O", "O", "Zr", "Zr", "Zr", "Zr", "Zr", "Zr", "Zr", "Zr", "O", "O", "O", "O", "O", "O", "O", "O", "O", "O", "O", "O", "O", "O", "O", "O", "Zr", "Zr", "Zr", "Zr", "Zr", "Zr", "Zr", "Zr", "O", "O", "O", "O", "O", "O", "O", "O", "Nb", "Nb", "Nb", "Nb", "Nb", "Nb", "Nb", "Nb", "Nb", "Nb", "Nb", "Nb", "Nb", "Nb", "Nb", "Nb", "Nb", "Nb", "Nb", "Nb", "Nb", "Nb", "Nb", "Nb", "Nb", "Nb", "Nb", "Nb", "Nb", "Nb", "Nb", "Nb", "Nb", "Nb", "Nb", "Nb", "Nb", "Nb", "Nb", "Nb", "Nb", "Nb", "Nb", "Nb", "Nb", "Nb", "Nb", "Nb", "Nb", "Nb", "Nb", "Nb"], "positions_angstrom": [[3.321, 3.567, 5.5], [7.505, 10.31, 5.5], [6.253, 2.902, 5.769], [3.109, 9.646, 5.769], [1.007, 5.459, 5.839], [5.191, 12.203, 5.839], [4.826, 6.27, 6.024], [1.682, 13.013, 6.024], [2.987, 5.273, 6.437], [7.171, 12.016, 6.437], [6.577, 4.881, 6.503], [3.433, 11.625, 6.503], [4.346, 2.312, 6.693], [1.203, 9.055, 6.693], [0.361, 1.599, 6.773], [4.546, 8.342, 6.773], [5.783, 0.697, 7.093], [2.639, 7.441, 7.093], [2.43, 1.574, 7.156], [6.615, 8.318, 7.156], [4.626, 4.116, 7.619], [1.482, 10.86, 7.619], [0.308, 3.471, 7.751], [4.493, 10.214, 7.751], [6.794, 5.826, 8.326], [3.65, 12.57, 8.326], [2.45, 5.175, 8.499], [6.634, 11.918, 8.499], [0.43, 0.945, 8.73], [4.614, 7.689, 8.73], [4.364, 1.859, 8.908], [1.22, 8.602, 8.908], [2.452, 0.882, 9.282], [6.636, 7.625, 9.282], [5.877, 0.402, 9.359], [2.733, 7.146, 9.359], [0.571, 4.445, 9.516], [4.755, 11.188, 9.516], [4.052, 3.953, 9.644], [0.862, 10.705, 9.628], [2.14, 2.978, 9.963], [6.275, 9.724, 9.967], [6.033, 4.029, 10.18], [2.844, 10.727, 10.171], [0.863, 6.455, 10.37], [5.052, 13.155, 10.354], [3.652, 5.676, 10.7], [7.917, 12.46, 10.6], [6.349, 1.453, 11.094], [3.156, 8.143, 11.143], [1.868, 0.721, 11.334], [6.005, 7.484, 11.398], [4.142, 3.076, 11.629], [0.853, 9.766, 11.635], [0.762, 4.229, 11.763], [4.783, 10.865, 11.793], [6.172, 3.19, 12.204], [2.847, 9.924, 12.192], [2.249, 2.686, 12.151], [6.286, 9.447, 12.231], [8.322, 13.527, 12.34], [4.123, 6.742, 12.393], [7.54, 6.233, 12.414], [4.37, 12.933, 12.39], [5.767, 5.231, 12.734], [2.387, 11.97, 12.697], [2.204, 6.737, 13.477], [6.364, 12.984, 12.853], [0.463, 2.067, 13.249], [4.356, 8.784, 13.423], [3.205, 1.276, 13.477], [7.058, 8.021, 13.712], [12.703, 7.64, 15.11], [10.069, 8.565, 15.024], [7.466, 9.714, 15.095], [11.954, 10.617, 15.041], [9.28, 11.724, 14.83], [6.452, 12.667, 14.852], [10.875, 13.774, 15.255], [7.966, 14.929, 15.133], [12.552, 15.984, 14.985], [9.648, 16.993, 15.045], [6.983, 18.155, 14.91], [11.595, 18.946, 15.042], [8.031, 6.64, 15.186], [5.706, 6.019, 17.409], [10.344, 7.065, 17.409], [7.643, 8.14, 17.44], [12.278, 9.164, 17.385], [9.562, 10.2, 17.396], [6.812, 11.238, 17.41], [11.383, 12.218, 17.418], [8.563, 13.267, 17.381], [13.11, 14.316, 17.355], [10.34, 15.354, 17.382], [7.574, 16.397, 17.393], [12.203, 17.424, 17.402], [9.478, 18.468, 17.424], [12.638, 7.583, 19.735], [9.9, 8.62, 19.735], [7.161, 9.658, 19.735], [11.751, 10.695, 19.735], [9.012, 11.732, 19.735], [6.274, 12.77, 19.735], [10.864, 13.807, 19.735], [8.125, 14.845, 19.735], [12.715, 15.882, 19.735], [9.976, 16.92, 19.735], [7.238, 17.957, 19.735], [11.828, 18.995, 19.735], [8.049, 6.545, 19.735], [5.754, 6.026, 22.065], [10.343, 7.064, 22.065], [7.605, 8.101, 22.065], [12.195, 9.139, 22.065], [9.456, 10.176, 22.065], [6.718, 11.214, 22.065], [11.307, 12.251, 22.065], [8.569, 13.289, 22.065], [13.158, 14.326, 22.065], [10.42, 15.364, 22.065], [7.682, 16.401, 22.065], [12.271, 17.438, 22.065], [9.533, 18.476, 22.065]]}, "notes_on_the_results": {"warnings": ["The ceramic's highest atom, from which the height is taken, is one O that stands 0.33 Å higher than the top of the bare face. It needn't have risen alone."]}, "run_times": ["search of a film's placings with PET-MAD (124 atoms): 103 s on 16 vCPUs (AMD EPYC).", "r²SCAN+rVV10 relaxation of a slab, 5 runs (52 to 124 atoms): 30 to 496 s each on 16 vCPUs (AMD EPYC, Intel Xeon).", "r²SCAN+rVV10 levels of a slab (124 atoms): 76 s on 16 vCPUs (AMD EPYC)."]}